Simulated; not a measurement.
{"formula": "TiNi4Ir", "space_group": "F-43m", "property": "Mössbauer parameters", "of": {"nucleus": "193Ir"}, "method": {"name": "r²SCAN", "program": "dft", "known_error": "In our tests its isomer shifts missed 7 measured ones by 0.12 mm/s on average, of a range of 2.5, but none was in an alloy."}, "notes": ["The parameters are for atoms at rest. They are calculated with harder PAW data than usual. Velocities are for the γ ray of 73 keV.", "The hyperfine field rests on the calculated magnetic order, leaves out its orbital and dipolar parts, which can be as large, and isn't given as a value. It has hardly been tested at this nucleus, and may be several times off.", "The isomer shift is against Ir metal, from the density at the nucleus by a straight line that is fitted to the measured shifts of 7 sites. So few sites make the known error itself unsure, and five of them are complex ions, which we calculated in salts of our own choice.", "The values leave out spin–orbit coupling."], "caution": "The crystal's structure or ground state is in some doubt; see the notes after the results.", "structure": {"cell": {"a": 6.568}, "sites": [["Ti", "4a", 0, 0, 0], ["Ni", "16e", 0.6242, 0.6242, 0.6242], ["Ir", "4c", 0.25, 0.25, 0.25]], "relaxed_in": "r²SCAN", "starting_structure": "a calculated one from the Alexandria database"}, "values": {"sites": {"Ir": {"isomer_shift_mm_per_s": 0.4, "quadrupole_splitting_mm_per_s": 0, "contact_hyperfine_field_T": null}}}, "ground_state": {"method": "r²SCAN", "program": "dft", "energy_above_hull_meV_per_atom": 82, "magnetic_order": "ferrimagnetic"}, "notes_on_the_results": {"notes": ["At Ir the calculation gives a contact hyperfine field of +11.4 T, counted as positive along the crystal's net spin moment.", "By Löwdin's projections, Ir's d orbitals hold 8.09 electrons. These counts move charge from anions to cations, so they compare only between sites with like neighbours, and to about 0.03 electron.", "The remaining notes are on the crystal's structure and ground state.", "DFT often gives a metal weak moments that the real one lacks, so this one's may not be real."]}, "run_times": {"this_property": ["r²SCAN single point with electric field gradients (6 atoms, 18×18×18 k-mesh, spin-polarised, 800 eV cutoff): 69 s on 16 vCPUs (Intel Xeon).", "r²SCAN single point with electric field gradients (6 atoms, 14×14×14 k-mesh, spin-polarised, 800 eV cutoff): 4.3 min on 4 vCPUs (Intel Xeon).", "r²SCAN single point (6 atoms, 11×11×11 k-mesh, spin-polarised): 68 s on 4 vCPUs (Intel Xeon).", "Together these used 40 vCPU-minutes."]}}